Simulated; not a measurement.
{"formula": "Ir2SnSi", "space_group": "Pmmn", "property": "orbital make-up of the electronic states", "method": {"name": "r²SCAN, with Löwdin's projections of the states", "program": "our DFT code", "known_error": "In our tests on 61 crystals, our DFT code and VASP agreed within 0.05 eV on a centre and 1 point on a share nine times in ten, but another choice of orbitals often changes a share by 10 to 60% of itself, and typically moves a centre by 0.1 eV, or by 0.3 for an early metal's d and 0.7 for a metal's p."}, "notes": ["Our DFT code projects the states on free atoms' orbitals, made orthogonal by Löwdin's method, and our own script averages over energy, so counts and shares are approximate.", "A shell's centre is the mean energy of the middle 80% of its filled states, over all its element's atoms, and its marks are the means around their 10% and 90% points. Its count includes its share of the bonds, so a formally empty shell has one too.", "Energies are from the Fermi level, and states are counted down to −12 eV, or −17 for Sn 5s, Sn 5p and Si 3p. A shell may have gaps between its marks, so its centre is a mean and needn't be a level. Weight in a distant band can pull a mark far out, and the centre too.", "Densities of states are of both spins, and are converged to about 5%, except beside narrow peaks and in dips. Those at the Fermi level are averaged over about 0.1 eV, so beside a steep edge they take in its tail.", "The rest of the states lies in shells that aren't named, such as most elements' outer s, or in no orbital, as between the atoms. Most metals' empty p shells aren't projected on, so their neighbours' counts and shares take in part of that weight.", "These states are calculated without spin–orbit coupling, which would split Ir 5d and Sn 5p."], "values": {"filled_shells": {"Ir 5d": {"electrons_per_atom": 8.2, "centre_eV": -3.3, "lower_mark_eV": -6.1, "upper_mark_eV": -1.2}, "Sn 5s": {"electrons_per_atom": 1.4, "centre_eV": -7.97, "lower_mark_eV": -10.2, "upper_mark_eV": -3.7}, "Sn 5p": {"electrons_per_atom": 2.5, "centre_eV": -3.98, "lower_mark_eV": -8.1, "upper_mark_eV": -1.3}, "Si 3p": {"electrons_per_atom": 2.6, "centre_eV": -5.0, "lower_mark_eV": -7.7, "upper_mark_eV": -2.1}}, "states_at_the_fermi_level_per_eV_per_atom": 0.25, "mean_states_per_eV_per_atom_in_ranges_from_the_fermi_level": {"−1.5 to 0 eV": 0.59, "−0.3 to 0 eV": 0.24, "0 to 0.3 eV": 0.26, "0 to 1.5 eV": 0.31}, "shares_at_the_fermi_level_percent": {"Ir 5d": 50, "Sn 5p": 18, "Si 3p": 13, "Sn 5s": 4, "the rest": 16}, "states_at_the_fermi_level_per_eV_per_atom_of_its_element": {"Ir 5d": 0.25, "Sn 5s": 0.038, "Sn 5p": 0.18, "Si 3p": 0.13}}, "structure": {"origin_choice": 2, "cell": {"a": 3.751, "b": 5.635, "c": 6.349}, "sites": [["Ir", "4e", 0.25, 0.0016, 0.1951], ["Sn", "2a", 0.25, 0.25, 0.5747], ["Si", "2b", 0.25, 0.75, 0.8905]], "relaxed_in": "r²SCAN", "starting_structure": "a calculated one from the Open Quantum Materials Database"}, "ground_state": {"method": "r²SCAN", "program": "our DFT code", "energy_above_hull_meV_per_atom": 2, "magnetic_order": "none"}, "notes_on_the_results": {"notes": ["Within 1.5 eV of the Fermi level the density of states, per eV and atom and averaged over about 0.1 eV, is highest (1.19) at −1.35 eV. Within 1.5 eV of the Fermi level it is lowest (0.24) at −0.10 eV."]}, "run_times": {"this_property": ["Our DFT code, r²SCAN single point with density of states (8 atoms, 420 k-points, 2,376-point k-mesh for the density of states): 21 s on 16 vCPUs (AMD EPYC)."]}}